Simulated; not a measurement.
{"formula": "CaP4O11", "space_group": "Cmce", "property": "point defect", "of": {"defect": "interstitial H"}, "method": {"name": "r²SCAN supercell at one k-point, searched from several starting structures in PBEsol, corrected for its size, and set against HSE06's band edges", "program": "VASP 6.6.1, with our DFT code for the band edges and the permittivity, and pydefect 0.10.1 for the correction", "known_error": "Hydrogen's levels were 0.07 eV from measured ones on average in eight semiconductors, though in wide gaps it came out deep where a shallow state is also seen; formation energies were 0.5 eV off for Schottky and Frenkel pairs, nearly all in halides, and a like calculation of neutral oxygen vacancies was 0.8 eV off."}, "notes": ["Charges from +1 to −1 were calculated, in a supercell of 128 atoms whose images lie 12.2 Å apart. There, at one mean-value k-point, away from Γ, VASP relaxed eleven defect structures with PBEsol, and then, with r²SCAN, the best at each charge that the defect held. A relaxation stops, often at its first step in the second functional, once it is predicted to gain under 4 meV more in the first or 8 meV in the second, and that gain is counted. One that runs out of steps may have up to 50 meV left. The size correction (after Kumagai and Oba) uses a static permittivity of 3.9 to 5.7 by axis.", "Only its likeliest places were calculated, so a lower one may have been missed. Only the nearest neighbours are listed, so longer bonds may be left out. HSE06 often makes so wide a gap too narrow, by a few tenths of an eV or, in the widest, by over 2 eV, so levels may lie further from one edge or both than is given, and one just inside the true gap may be missed. The edges' error also passes into the formation energies of charged states, and of those with a shallow or localised carrier.", "The remaining notes are on the crystal's structure and ground state.", "The gap in r²SCAN is typically 20 to 30% too narrow, by our tests."], "values": {"host_band_gap_eV": 7.4, "stable_charges": [1, -1], "transition_levels": [{"charges": "+1/-1", "above_valence_band_eV": 3.99, "below_conduction_band_eV": 3.41}], "formation_energy_with_fermi_level_at_valence_band_top_eV": {"+1": -2.23, "0": 2.7, "-1": 5.75}, "formation_energy_with_fermi_level_in_mid_gap_eV": 1.47, "growth_for_these_energies": {"favours_the_defect": "most", "chemical_potentials_from_elements_at_0_K_eV": {"H": -0.71}, "in_equilibrium_with": ["H₂ gas at 1000 K and 1 bar"]}}, "structure": {"cell": {"a": 12.715, "b": 12.182, "c": 12.708}, "sites": [["Ca", "8f", 0, 0.2335, 0.0281], ["P", "8d", 0.1792, 0, 0], ["P", "8f", 0, 0.094, 0.2876], ["P", "16g", 0.1736, 0.0619, 0.6622], ["O", "8e", 0.25, 0.3905, 0.25], ["O", "8f", 0, 0.1339, 0.3969], ["O", "8f", 0, 0.1667, 0.1958], ["O", "16g", 0.0979, 0.0096, 0.2697], ["O", "16g", 0.1251, 0.1047, 0.9788], ["O", "16g", 0.1266, 0.1502, 0.601], ["O", "16g", 0.2386, 0.0238, 0.403]], "relaxed_in": "r²SCAN", "starting_structure": "a calculated one from the Materials Project"}, "ground_state": {"method": "r²SCAN", "program": "our DFT code", "energy_above_hull_meV_per_atom": 0, "magnetic_order": "none"}, "notes_on_the_results": {"notes": ["Aligned by the mean electrostatic potential, HSE06's valence-band top lies 0.85 eV below r²SCAN's, and its conduction-band bottom 0.32 eV above r²SCAN's, whose gap is 6.23 eV with the supercell's settings. Unless it is said below, a deep level stays put while those edges move, so its depth changes by that edge's shift.", "The level (+1/−1) takes more than one electron at once (negative U), and there the charge 0 lies 0.94 eV higher.", "At a charge of +1, it has 1 O at 1.00 Å. At a charge of −1, it has 1 P at 1.40 Å, and one P atom has moved 1.1 Å towards it.", "H₂ is taken as no richer than at 1000 K and 1 bar, and all else is at 0 K. Steam and hydrogen's other gaseous compounds are counted only as solids at 0 K, so in a crystal that hydrogen reduces easily the true formation energy is higher. With the Fermi level less than 2.23 eV above the valence-band top, or less than 1.65 eV below the conduction-band bottom, its energy is below zero, so it would form until it had pushed the Fermi level back."]}, "run_times": {"this_property": ["Our DFT code, r²SCAN single point (64 atoms, 16 k-points): 17 s on 16 vCPUs (Intel Xeon).", "Our DFT code, HSE06 single point with band energies (64 atoms, 8 k-points, bands at 1 k-point): 4.5 min on 32 vCPUs (Intel Xeon).", "Our DFT code, r²SCAN single point with band energies (64 atoms, 32 k-points, bands at 4 k-points): 11 s on 16 vCPUs (AMD EPYC).", "Our DFT code, r²SCAN DFPT Γ-point phonons, permittivity and Born charges with their ground state (64 atoms, 16 k-points, further k-points of its own for the field's response): 9.6 min on 16 vCPUs (Intel Xeon).", "pydefect, finite-size charge corrections, 11 runs: 2 to 3 s each on 4 vCPUs (AMD EPYC), summing to 23 s.", "Its runs, timed or not, include those on the perfect crystal, and any on an element, but not those behind its hull of competing phases."]}}